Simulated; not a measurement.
{"formula": "GeSi", "space_group": "P2_1", "property": "orbital make-up of the electronic states", "method": {"name": "r²SCAN, with Löwdin's projections of the states", "program": "our DFT code", "known_error": "In our tests on 61 crystals, our DFT code and VASP agreed within 0.05 eV on a centre and 1 point on a share nine times in ten, but another choice of orbitals often changes a share by 10 to 60% of itself, and typically moves a centre by 0.1 eV, or by 0.3 for an early metal's d and 0.7 for a metal's p."}, "notes": ["Our DFT code projects the states on free atoms' orbitals, made orthogonal by Löwdin's method, and our own script averages over energy, so counts and shares are approximate.", "A shell's centre is the mean energy of the middle 80% of its filled states, over all its element's atoms, and its marks are the means around their 10% and 90% points. Its count includes its share of the bonds, so a formally empty shell has one too.", "Energies are from the valence-band top, and states are counted down to −17 eV. A shell may have gaps between its marks, so its centre is a mean and needn't be a level. Weight in a distant band can pull a mark far out, and the centre too.", "The shares of the highest filled and the lowest empty state are means over any states that are degenerate with them. Those within 0.3 eV can differ, since a flatter band nearby can outweigh that state.", "The rest of the states lies in shells that aren't named, such as most elements' outer s, or in no orbital, as between the atoms."], "structure": {"cell": {"a": 11.099, "b": 5.55, "c": 11.099, "beta": 90}, "sites": [["Ge", "2a", 0.0009, 0, 0.3764], ["Ge", "2a", 0.123, 0.2595, 0.9978], ["Ge", "2a", 0.1269, 0.7593, 0.7498], ["Ge", "2a", 0.247, 0.0003, 0.1262], ["Ge", "2a", 0.249, 0.5078, 0.3783], ["Ge", "2a", 0.3731, 0.7491, 0.9979], ["Ge", "2a", 0.3768, 0.2493, 0.2538], ["Ge", "2a", 0.4971, 0.0082, 0.8716], ["Si", "2a", 0.0008, 0.5077, 0.1264], ["Si", "2a", 0.1231, 0.7494, 0.2501], ["Si", "2a", 0.1268, 0.2496, 0.5016], ["Si", "2a", 0.2507, 0.5009, 0.8715], ["Si", "2a", 0.2526, 0.008, 0.6234], ["Si", "2a", 0.373, 0.2592, 0.7459], ["Si", "2a", 0.3769, 0.759, 0.5017], ["Si", "2a", 0.4972, 0.5012, 0.6216]], "relaxed_in": "r²SCAN", "starting_structure": "a calculated one from the Alexandria database"}, "values": {"filled_shells": {"Ge 4s": {"electrons_per_atom": 1.3, "centre_eV": -9.33, "lower_mark_eV": -11.9, "upper_mark_eV": -5.1}, "Ge 4p": {"electrons_per_atom": 2.8, "centre_eV": -3.68, "lower_mark_eV": -8.9, "upper_mark_eV": -1.3}, "Si 3p": {"electrons_per_atom": 2.7, "centre_eV": -3.88, "lower_mark_eV": -9.0, "upper_mark_eV": -1.5}}, "shares_within_0.3_eV_of_the_valence_band_top_percent": {"Ge 4p": 55, "Si 3p": 42, "the rest": 3}, "shares_within_0.3_eV_of_the_conduction_band_bottom_percent": {"Si 3p": 35, "Ge 4p": 24, "Ge 4s": 18, "the rest": 23}, "shares_of_the_highest_filled_state_percent": {"Ge 4p": 57, "Si 3p": 40, "the rest": 3}, "shares_of_the_lowest_empty_state_percent": {"Si 3p": 43, "Ge 4s": 20, "Ge 4p": 19, "the rest": 19}}, "ground_state": {"method": "r²SCAN", "program": "our DFT code", "energy_above_hull_meV_per_atom": 8, "magnetic_order": "none"}, "notes_on_the_results": {"notes": ["The remaining notes are on the crystal's structure and ground state.", "At its size, the gap in r²SCAN is typically 20 to 40% too narrow, by our tests, and can be under half the real one."]}, "run_times": {"this_property": ["Our DFT code, r²SCAN single point with density of states (32 atoms, 54 k-points, 250-point k-mesh for the density of states): 2.9 min on 16 vCPUs (AMD EPYC)."]}}